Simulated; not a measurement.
{"formula": "Na2LiCuO2", "space_group": "P4_2/mnm", "property": "spin–orbit splittings at the band edges", "method": {"name": "r²SCAN with spin–orbit coupling", "program": "dft", "known_error": "In our tests on 11 semiconductors with no atom heavier than tellurium, r²SCAN's split-off energies were typically 5% under the measured ones (in Carrier and Wei, arXiv:cond-mat/0403409), while its gaps are usually too narrow, and its spin splittings have had only one test against measurement (Sakano et al., arXiv:1205.3005)."}, "notes": ["The bands, and so the gap, were made self-consistent with spin–orbit coupling, with no atom moved.", "The crystal has an inversion, which with time reversal keeps every level twofold, so no band's spins are split.", "The remaining notes are on the crystal's structure and ground state.", "r²SCAN binds monovalent Cu in oxides too weakly against divalent Cu and the metal, by about 0.1 eV for each Cu atom in our test against measurement. So it makes Cu₂O unstable against CuO and Cu, though the real one is stable.", "r²SCAN puts Cu's and Ag's filled d levels too high, so such a compound's gap is typically 0.8 to 1.5 eV too narrow, and can close."], "values": {"r²SCAN_gap_without_the_coupling_eV": 2.49, "r²SCAN_gap_with_the_coupling_eV": 2.46, "valence_top_at": "R", "conduction_bottom_at": "Γ", "valence_spin_splitting_meV": 0, "valence_spin_splitting_coefficient_α_eV_Å": 0, "conduction_spin_splitting_meV": 0, "conduction_spin_splitting_coefficient_α_eV_Å": 0}, "structure": {"cell": {"a": 5.071, "c": 6.311}, "sites": [["Na", "4d", 0, 0.5, 0.25], ["Li", "2a", 0, 0, 0], ["Cu", "2b", 0, 0, 0.5], ["O", "4f", 0.2499, 0.2499, 0]], "relaxed_in": "r²SCAN", "starting_structure": "a calculated one, made by putting other elements into a structure from the Materials Project or the Crystallography Open Database and relaxing it with the learned potential PET-OMat"}, "ground_state": {"method": "r²SCAN", "program": "dft", "energy_above_hull_meV_per_atom": 34, "magnetic_order": "none"}, "notes_on_the_results": {"notes": ["Without the coupling, neither edge is a threefold level that lies clear of the other bands, so no split-off energy is given."]}, "run_times": {"this_property": ["r²SCAN+SOC single point with band energies (12 atoms, 64 k-points, with a search for the band edges over many further k-points): 6 s on 16 vCPUs (Intel Xeon)."]}}